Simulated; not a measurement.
{"material": "amorphous SiO₂/largely crystalline HfO₂ with an oxide layer of 50% Eu and 50% La", "family": "dipole layers between amorphous silica and largely crystalline hafnia", "design": {"dopant": "La", "codopant": "Eu", "share": 50}, "added_cations_1e14_per_cm2": {"Eu": 3.63, "La": 3.63}, "method": "Learned potentials made this structure. NEP89 quenched the two films, and PET-MAD relaxed them, and then, with every mass set to 25 u, melted the middle of the stack at 5000 K, held it at 3200 K for 4.5 ps, cooled it to 1400 K in 9 ps and then to 100 K, and relaxed it. r²SCAN in VASP at 420 eV (PAW, Γ point, dipole correction) then relaxed it for up to 12 steps, towards 0.12 eV/Å. Atoms tagged 0 stayed where the potentials put them, and those tagged 2 moved as one body. A threshold shift is the vacuum step of a blank, which is the same stack with a layer of HfO₂, less this stack's. The learned potential is poor for open 4f shells, so it melted Y in place of Eu, and only the DFT relaxation tells the two apart. There Eu is trivalent, with its 4f electrons held in the core, so their levels are left out of the gap. Our DFT code has no PAW file of Eu, Gd or Yb with 4f in the core, so VASP calculated these cells. The undoped ones are our DFT code's.", "check_against_measurements": "This method missed its check: for six elements, differences between mean shifts were 0.32 V off, where 0.25 was allowed and predicting no change gives 0.44. That supports a large change's direction, and not its size. The other quantities are unchecked. No measured shift was compared for Eu.", "limits": "There is no silicon channel, gate metal or fixed charge, and the layer was put at the interface by hand. The potentials have no explicit long-range electrostatics. PET-MAD's energies favour large dipoles more than r²SCAN's do, so it probably exaggerates differences between layers. The slab's free faces can set its gap. The melt's height is fixed by an assumed volume for each oxide, which the added thickness mostly repeats.", "note": "This is one small glass. Its step scatters from glass to glass by 0.6 to 1.2 V, depending on the layer, so only the mean of many is a prediction. A state's shares are of its weight inside VASP's PAW spheres, and another division would give other shares.", "zero_of_the_shifts": "The blank only adds HfO₂ to HfO₂, which should shift nothing, yet its vacuum step lies 0.26 ± 0.05 V from that of the stack with no layer, for an unknown cause. So the zero of these shifts is unsure by about that much, and those from the blank were mostly more negative than the measured ones.", "threshold_shift_of_all_cells_V": {"mean": -0.536, "standard_error": 0.068, "cells": 127, "mean_from_the_stack_with_no_layer": -0.275}, "r2SCAN": {"vacuum_step_hafnia_less_silica_eV": -0.996, "slab_gap_eV": 4.146, "highest_filled_state_shares": {"O": 0.9, "Si": 0.0, "Hf": 0.05, "Eu": 0.05, "La": 0.0}, "lowest_empty_state_shares": {"O": 0.18, "Si": 0.01, "Hf": 0.49, "Eu": 0.26, "La": 0.07}, "threshold_shift_V": -0.909, "largest_force_left_eV_per_angstrom": 0.263, "dopants": {"Eu": {"effective_coordination_number": 5.32, "oxygen_bond_angstrom": 2.315, "share_of_its_oxygens_on_Si": 0.4, "share_of_its_oxygens_on_Hf": 0.6}, "La": {"effective_coordination_number": 5.52, "oxygen_bond_angstrom": 2.412, "share_of_its_oxygens_on_Si": 0.45, "share_of_its_oxygens_on_Hf": 0.5}}, "Si_O_Si_bridges": 43, "oxygens_on_one_Si": 10, "O_O_bonds": 0}, "structure_from_the_learned_potentials": {"cell_angstrom": [10.5, 10.5, 30.0], "elements": "O O O O O Si O Si O O O O Si O Si O Si O Si O O O O Si O Si Si Si O Si O O O Si O Si Si O Si Si O O Si O O Si O Si O O O O O O O Si Si O O O O Si O O O O O O Si O O Si O Hf O O O O Hf Hf O O Hf O O Hf O O Hf O Hf O O O O O Hf O Hf O O O O O O O Hf O O O Hf Hf Hf O O Hf O Hf Hf O O O Hf Hf Hf O O O O O O Hf Hf Hf O O Hf O O O O O O Hf Eu O Eu O O Eu O La Eu O O O O La La O O O O La", "tags": "00010111010101100110000000010110111000000010110111001100010111111011110112222121121122112121222212112222122121122112121222111122211211121111121211111111111111111111", "positions_angstrom": [[1.98, 3.914, 8.145], [7.871, 2.614, 8.263], [5.545, 5.747, 6.767], [4.7, 7.904, 10.252], [4.013, 0.08, 6.187], [2.635, 1.63, 11.323], [1.978, 7.304, 10.562], [0.811, 6.304, 11.181], [9.98, 6.447, 5.385], [8.598, 3.912, 10.692], [4.756, 4.007, 8.534], [5.938, 1.057, 14.637], [0.583, 4.335, 8.874], [6.911, 9.521, 10.11], [3.577, 6.992, 10.907], [0.914, 9.46, 9.124], [7.845, 2.907, 6.648], [2.591, 2.019, 12.867], [1.948, 0.106, 9.704], [8.814, 4.104, 6.126], [8.344, 1.584, 5.812], [6.611, 7.559, 8.444], [1.002, 4.284, 5.731], [5.262, 9.753, 6.803], [1.362, 9.98, 6.61], [8.335, 0.04, 6.335], [10.143, 5.045, 6.225], [7.773, 10.484, 11.064], [5.351, 8.254, 6.179], [6.183, 4.349, 12.602], [8.854, 9.59, 11.805], [2.798, 0.661, 8.438], [9.679, 6.387, 11.302], [6.959, 1.42, 13.42], [0.704, 1.022, 14.452], [9.176, 7.733, 6.023], [5.084, 4.227, 6.965], [10.095, 8.07, 7.32], [2.203, 3.553, 6.557], [0.196, 9.522, 7.676], [6.27, 3.27, 6.397], [4.989, 9.603, 8.39], [1.943, 2.111, 14.374], [9.394, 0.018, 7.59], [8.496, 1.269, 10.357], [4.405, 4.002, 10.124], [2.123, 1.965, 6.252], [2.393, 7.498, 13.428], [8.446, 1.014, 13.892], [3.409, 2.794, 10.514], [6.756, 10.362, 6.674], [8.835, 9.25, 5.406], [7.951, 10.076, 16.572], [6.976, 3.052, 13.306], [10.26, 2.956, 9.047], [2.582, 0.539, 6.839], [6.294, 7.138, 6.896], [3.127, 0.073, 10.895], [7.734, 7.048, 6.216], [3.734, 7.288, 12.522], [7.31, 5.498, 12.278], [8.82, 5.06, 11.853], [9.554, 4.533, 13.197], [1.26, 6.433, 12.77], [1.192, 1.318, 10.556], [10.331, 5.324, 7.828], [3.784, 5.453, 10.511], [0.967, 4.938, 10.325], [8.773, 2.674, 9.62], [5.657, 3.822, 11.149], [3.7, 4.014, 6.148], [5.822, 8.642, 9.361], [1.086, 0.4, 17.44], [1.819, 7.33, 23.087], [5.316, 0.647, 24.615], [0.068, 0.96, 22.789], [5.315, 3.454, 24.553], [3.304, 7.357, 18.7], [8.819, 2.08, 23.082], [5.11, 0.961, 19.072], [10.222, 8.108, 15.472], [1.816, 0.647, 24.61], [3.632, 3.576, 20.484], [5.153, 5.089, 16.53], [5.32, 8.707, 24.561], [5.32, 7.331, 23.092], [5.059, 0.495, 17.134], [1.73, 7.723, 20.812], [3.569, 9.995, 24.187], [10.213, 5.333, 19.614], [0.07, 9.997, 24.185], [6.89, 6.969, 18.586], [3.568, 0.961, 22.795], [8.819, 5.894, 24.612], [5.314, 5.893, 24.615], [7.072, 8.739, 22.61], [1.698, 1.119, 19.157], [0.068, 6.213, 22.793], [6.075, 9.845, 15.818], [5.278, 7.387, 20.991], [1.817, 5.893, 24.608], [3.568, 6.214, 22.792], [1.815, 3.454, 24.548], [7.068, 6.215, 22.8], [5.58, 9.562, 19.714], [3.562, 3.483, 22.598], [0.066, 4.743, 24.177], [7.123, 1.311, 19.466], [0.068, 8.734, 22.607], [7.861, 4.245, 18.914], [0.262, 3.716, 20.588], [3.564, 4.744, 24.179], [5.317, 2.079, 23.086], [8.938, 2.664, 20.963], [2.141, 4.87, 20.255], [7.07, 9.997, 24.191], [5.207, 2.163, 20.94], [1.817, 2.079, 23.079], [7.026, 8.184, 20.192], [1.822, 8.705, 24.556], [8.817, 3.455, 24.551], [0.063, 3.485, 22.594], [1.552, 6.371, 18.922], [6.118, 5.093, 18.264], [10.315, 8.667, 20.323], [9.172, 2.854, 16.59], [7.066, 3.488, 22.6], [7.068, 0.964, 22.801], [8.82, 8.706, 24.564], [1.788, 8.969, 13.554], [3.218, 10.345, 19.602], [7.066, 4.744, 24.184], [7.062, 3.068, 20.386], [3.716, 8.48, 20.284], [8.787, 7.508, 21.033], [8.823, 0.648, 24.612], [9.644, 4.403, 17.804], [1.843, 2.35, 20.981], [5.335, 4.631, 20.04], [6.784, 7.921, 15.574], [0.228, 2.73, 18.85], [3.577, 8.737, 22.605], [3.084, 1.7, 15.433], [8.82, 7.333, 23.092], [8.583, 7.923, 17.057], [1.211, 3.52, 14.644], [4.93, 2.707, 16.089], [8.525, 9.179, 19.151], [0.249, 7.846, 18.532], [5.001, 6.677, 15.027], [2.653, 6.854, 14.888], [9.938, 9.605, 13.714], [9.592, 2.736, 14.515], [8.919, 5.749, 16.574], [5.156, 4.885, 13.69], [3.411, 2.349, 18.893], [0.208, 0.077, 20.045], [9.035, 0.859, 18.182], [2.283, 9.702, 15.933], [6.623, 0.64, 12.061], [4.354, 8.878, 15.425], [5.779, 2.96, 18.001], [1.024, 5.258, 17.317], [0.398, 5.866, 15.101]]}, "structure_after_r2SCAN": {"cell_angstrom": [10.5, 10.5, 30.0], "elements": "O O O O O Si O Si O O O O Si O Si O Si O Si O O O O Si O Si Si Si O Si O O O Si O Si Si O Si Si O O Si O O Si O Si O O O O O O O Si Si O O O O Si O O O O O O Si O O Si O Hf O O O O Hf Hf O O Hf O O Hf O O Hf O Hf O O O O O Hf O Hf O O O O O O O Hf O O O Hf Hf Hf O O Hf O Hf Hf O O O Hf Hf Hf O O O O O O Hf Hf Hf O O Hf O O O O O O Hf Eu O Eu O O Eu O La Eu O O O O La La O O O O La", "tags": "00010111010101100110000000010110111000000010110111001100010111111011110112222121121122112121222212112222122121122112121222111122211211121111121211111111111111111111", "positions_angstrom": [[1.98, 3.914, 8.145], [7.871, 2.614, 8.263], [5.545, 5.747, 6.767], [4.728, 7.892, 10.269], [4.013, 0.08, 6.187], [2.68, 1.594, 11.333], [2.006, 7.287, 10.555], [0.822, 6.295, 11.163], [9.98, 6.447, 5.385], [8.597, 3.936, 10.652], [4.756, 4.007, 8.534], [5.915, 0.975, 14.655], [0.583, 4.335, 8.874], [6.934, 9.547, 10.053], [3.604, 6.962, 10.908], [0.914, 9.46, 9.124], [7.845, 2.907, 6.648], [2.665, 1.927, 12.889], [1.948, 0.105, 9.704], [8.814, 4.104, 6.126], [8.344, 1.584, 5.812], [6.611, 7.559, 8.444], [1.002, 4.284, 5.731], [5.262, 9.753, 6.803], [1.362, 9.98, 6.61], [8.335, 0.04, 6.335], [10.143, 5.045, 6.225], [7.777, 10.473, 11.059], [5.351, 8.254, 6.179], [6.23, 4.267, 12.572], [8.835, 9.543, 11.792], [2.798, 0.661, 8.438], [9.685, 6.397, 11.253], [6.92, 1.334, 13.427], [0.652, 0.922, 14.351], [9.176, 7.733, 6.023], [5.084, 4.227, 6.965], [10.095, 8.07, 7.32], [2.203, 3.553, 6.557], [0.196, 9.522, 7.676], [6.27, 3.27, 6.397], [4.989, 9.603, 8.39], [1.917, 1.967, 14.349], [9.394, 0.018, 7.59], [8.489, 1.284, 10.385], [4.439, 3.974, 10.128], [2.123, 1.965, 6.252], [2.394, 7.441, 13.408], [8.388, 0.87, 13.904], [3.451, 2.765, 10.538], [6.756, 10.362, 6.674], [8.835, 9.25, 5.406], [8.001, 9.878, 16.456], [7.04, 2.967, 13.264], [10.26, 2.956, 9.047], [2.582, 0.539, 6.839], [6.294, 7.138, 6.896], [3.131, 0.032, 10.883], [7.734, 7.048, 6.216], [3.747, 7.221, 12.528], [7.332, 5.454, 12.292], [8.846, 5.063, 11.82], [9.622, 4.524, 13.128], [1.274, 6.379, 12.746], [1.221, 1.329, 10.565], [10.331, 5.324, 7.828], [3.821, 5.424, 10.52], [0.979, 4.928, 10.32], [8.772, 2.672, 9.62], [5.721, 3.77, 11.105], [3.7, 4.014, 6.148], [5.828, 8.646, 9.365], [1.055, 0.077, 17.4], [1.764, 6.966, 23.016], [5.261, 0.283, 24.544], [0.013, 0.596, 22.717], [5.26, 3.09, 24.482], [3.278, 6.998, 18.693], [8.764, 1.716, 23.011], [5.07, 0.6, 19.103], [10.204, 7.905, 15.395], [1.761, 0.283, 24.539], [3.586, 3.223, 20.437], [5.112, 4.807, 16.611], [5.265, 8.343, 24.49], [5.264, 6.967, 23.02], [5.077, 0.191, 17.142], [1.682, 7.374, 20.775], [3.514, 9.632, 24.115], [10.186, 4.997, 19.591], [0.015, 9.634, 24.113], [6.867, 6.67, 18.606], [3.513, 0.598, 22.724], [8.764, 5.531, 24.541], [5.258, 5.53, 24.544], [7.017, 8.375, 22.539], [1.666, 0.785, 19.11], [0.013, 5.85, 22.722], [6.096, 9.68, 15.765], [5.236, 7.051, 20.942], [1.762, 5.53, 24.537], [3.513, 5.85, 22.721], [1.76, 3.09, 24.476], [7.012, 5.851, 22.728], [5.518, 9.229, 19.743], [3.506, 3.12, 22.526], [0.01, 4.379, 24.106], [7.081, 0.926, 19.452], [0.013, 8.37, 22.536], [7.832, 4.001, 18.888], [0.217, 3.36, 20.528], [3.509, 4.38, 24.108], [5.262, 1.716, 23.015], [8.883, 2.326, 20.87], [2.098, 4.5, 20.201], [7.014, 9.633, 24.12], [5.148, 1.814, 20.885], [1.762, 1.715, 23.008], [6.992, 7.882, 20.2], [1.766, 8.341, 24.485], [8.762, 3.092, 24.48], [0.008, 3.121, 22.523], [1.513, 6.038, 18.936], [6.058, 4.838, 18.356], [10.26, 8.348, 20.281], [9.112, 2.593, 16.592], [7.011, 3.124, 22.529], [7.013, 0.601, 22.73], [8.765, 8.342, 24.493], [1.776, 8.908, 13.498], [3.177, 10.001, 19.549], [7.011, 4.381, 24.112], [7.008, 2.719, 20.283], [3.672, 8.145, 20.259], [8.744, 7.167, 20.979], [8.768, 0.284, 24.541], [9.615, 4.138, 17.763], [1.8, 1.994, 20.918], [5.261, 4.333, 20.1], [6.718, 7.72, 15.673], [0.208, 2.412, 18.784], [3.522, 8.374, 22.534], [2.999, 1.474, 15.443], [8.764, 6.969, 23.021], [8.587, 7.668, 17.043], [1.23, 3.396, 14.625], [4.849, 2.469, 16.238], [8.48, 8.886, 19.152], [0.202, 7.506, 18.528], [4.965, 6.477, 15.06], [2.624, 6.817, 14.891], [9.893, 9.49, 13.725], [9.517, 2.669, 14.464], [8.973, 5.451, 16.458], [5.166, 4.767, 13.634], [3.381, 2.009, 18.811], [0.194, -0.259, 19.984], [9.015, 0.591, 18.16], [2.341, 9.561, 15.835], [6.592, 0.579, 12.052], [4.396, 8.811, 15.171], [5.788, 2.674, 18.188], [1.007, 4.98, 17.305], [0.45, 5.703, 15.086]]}, "run_times": ["melt and quench of 2 cells with the learned potential PET-MAD, 64 runs (164 atoms): 2,066 to 4,894 s each on 4 vCPUs (AMD EPYC, Intel Xeon).", "r²SCAN relaxation in VASP, 127 runs (164 atoms): 2,316 to 6,812 s each on 16 vCPUs (AMD EPYC, Intel Xeon).", "HSE06 single point in VASP, 4 runs (164 atoms): 1,960 to 2,099 s each on 16 vCPUs (AMD EPYC)."]}